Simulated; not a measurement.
{"formula": "BiTeI", "space_group": "P3m1", "property": "relaxed structure and ground state", "method": {"name": "PBEsol", "program": "dft", "in_general": "The crystal is relaxed with density functional theory in a plane-wave PAW code, using PBEsol, a GGA functional, with spin. DFT starts from a learned potential's guess (PET-MAD or PET-OMat) where that lies near the starting structure, and from the starting structure too where the guess goes far. A few collinear magnetic orders are tried wherever a moment survives, and the relaxation keeps the starting symmetry unless such an order lowers it. All this is at 0 K, for perfectly ordered crystals, without zero-point energy, spin–orbit coupling, a Hubbard U or long-range dispersion forces.", "caveats": ["Spin–orbit coupling, which is left out, may narrow or close this gap. In our tests on 266 insulators with bismuth, pooled over methods from PBE and r²SCAN to hybrids and G₀W₀, it took 0.45 eV off the gap in the median, and up to 1.7.", "It is sometimes given in P3, a subgroup of this structure's P3m1."]}, "values": {"volume_Å3_per_atom": 37.34, "density_g_per_cm3": 6.87, "formation_energy_eV_per_atom": -0.346, "band_gap_eV": 1.12, "least_direct_gap_eV": 1.15, "magnetic_order": "none"}, "structure": {"cell": {"a": 4.336, "c": 6.879}, "sites": [["Bi", "1a", 0, 0, 0], ["Te", "1b", "1/3", "2/3", 0.2478], ["I", "1c", "2/3", "1/3", 0.6977]], "relaxed_in": "PBEsol", "starting_structure": "a calculated one from the Materials Project", "before_relaxation": {"space_group": "P3m1", "cell": {"a": 4.396, "c": 7.223}, "sites": [["Bi", "1a", 0, 0, 0], ["Te", "1b", "1/3", "2/3", 0.2345], ["I", "1c", "2/3", "1/3", 0.7102]]}}, "notes_on_the_results": {"notes": ["Relaxed BiTeI: space group P3m1, 3 atoms in the primitive cell, 37.34 Å³ per atom, 6.87 g/cm³", "Neighbours: Bi has 3 Te at 3.03 Å and 3 I at 3.25 Å [BiTe₃I₃ octahedron, angles 84 to 92°]. Te has 3 Bi at 3.03 Å. I has 3 Bi at 3.25 Å.", "The strongest bonds, judged by their lengths, form layers, and the shortest contact between those is Te–I at 3.98 Å.", "Formation energy: −0.346 eV per atom, from rhombohedral Bi (space group R-3m), trigonal Te (space group P3_121) and solid I₂ (space group Cmce).", "Magnetism: no moments survive from a start with parallel spins.", "Band gap (PBEsol): 1.12 eV, indirect, from a point near k = (0.04, 0.02, 0.49) to A. At their nearest, the two edges' k-points lie 0.09 Å⁻¹ apart. The least direct gap is 1.15 eV, at A. Spin–orbit coupling, which is left out, may narrow or close this gap. In our tests on 266 insulators with bismuth, pooled over methods from PBE and r²SCAN to hybrids and G₀W₀, it took 0.45 eV off the gap in the median, and up to 1.7. Here k is in the reciprocal axes of the conventional cell."]}, "run_times": {"this_calculation": ["PBEsol single point (3 atoms, 108 k-points, spin-polarised): 6 s on 4 vCPUs (Intel Xeon).", "PBEsol relaxation, 2 runs (3 atoms): 15 s (108 k-points, 7 steps) and 27 s (450 k-points, 5 steps) on 4 vCPUs (Intel Xeon).", "PBEsol single point with band energies, 5 runs (3 atoms, 108 k-points): from 6 s (bands at 15 k-points) to 14 s (bands at 69 k-points) on 4 vCPUs (Intel Xeon), summing to 47 s.", "Together these used 6.3 vCPU-minutes."]}}